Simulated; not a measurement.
{"material": "amorphous Zn₇₀In₃₀ oxide", "nominal_atomic_percent": {"In": 13.95, "O": 53.49, "Zn": 32.56}, "how_its_cells_were_made": "The learned potential PET-MAD-S 1.6 cooled 6 melts of about 100 atoms (starting temperature 2600 to 3200 K) at 58 to 200 K/ps, with its pressure corrected to DFT's, to 45% of their starting temperature, and then to 300 K in a few ps. VASP, in r²SCAN+rVV10 without spin, then relaxed each glass's atoms and volume at 0 K. Springs kept the hot anions from pairing. So fast a quench leaves more disorder than a real glass has, and the composition may really crystallise or unmix.", "cell": "Number 4 of 6. One cell's values scatter about the glass's.", "atoms_in_the_cell": {"In": 14, "O": 54, "Zn": 33}, "structure": {"method": "A learned potential's quench, last relaxed in r²SCAN+rVV10 by our DFT code.", "cubic_cell_side_angstrom": 11.078, "positions_angstrom": {"In": [[10.48, 9.05, 4.45], [6.69, 10.74, 6.03], [9.51, 0.86, 7.55], [3.75, 1.51, 6.49], [4.25, 5.04, 7.74], [9.23, 4.71, 4.18], [8.94, 4.7, 0.76], [0.79, 6.33, 2.64], [2.11, 6.86, 5.96], [8.23, 1.66, 4.0], [5.97, 4.6, 2.46], [1.29, 3.62, 6.84], [0.19, 9.54, 10.62], [0.57, 0.99, 4.48]], "O": [[2.08, 8.94, 6.79], [6.58, 0.39, 4.1], [8.76, 6.36, 5.2], [4.7, 0.1, 1.65], [7.56, 3.73, 8.41], [7.34, 3.76, 3.94], [4.06, 11.02, 5.16], [1.3, 10.01, 4.03], [0.57, 5.71, 7.23], [2.08, 2.31, 5.34], [9.38, 8.68, 10.37], [5.69, 5.38, 9.33], [6.87, 8.65, 5.66], [10.13, 8.61, 6.46], [0.17, 8.05, 1.4], [8.09, 1.13, 1.83], [5.52, 0.67, 7.44], [10.03, 2.81, 4.17], [10.26, 3.1, 0.97], [3.91, 10.08, 9.47], [1.92, 10.24, 0.64], [1.37, 1.66, 2.69], [5.02, 3.21, 6.77], [5.85, 5.72, 6.41], [8.56, 6.81, 7.99], [6.98, 4.02, 0.7], [9.75, 11.07, 4.03], [10.09, 5.01, 10.02], [2.71, 7.67, 2.05], [8.01, 1.51, 6.19], [6.67, 10.61, 10.58], [2.51, 2.12, 8.02], [8.88, 8.69, 2.97], [4.74, 5.81, 1.12], [1.49, 2.22, 10.6], [2.79, 4.6, 9.4], [0.58, 7.26, 4.51], [2.85, 4.85, 6.04], [1.44, 7.94, 9.7], [9.75, 5.72, 2.4], [10.81, 2.75, 7.88], [10.4, 11.03, 0.81], [8.04, 6.61, 0.28], [6.09, 6.62, 3.42], [5.03, 2.09, 10.1], [0.07, 10.73, 8.92], [8.08, 10.28, 7.76], [4.59, 3.75, 3.69], [1.14, 4.56, 3.6], [8.9, 1.58, 9.49], [1.54, 5.42, 0.71], [3.28, 6.9, 7.86], [3.72, 7.74, 4.74], [0.08, 0.39, 6.38]], "Zn": [[5.76, 4.14, 5.22], [6.25, 6.13, 10.99], [6.47, 0.52, 1.09], [1.88, 7.37, 0.35], [0.92, 1.36, 8.88], [9.29, 1.48, 0.26], [4.33, 7.15, 2.84], [0.23, 3.19, 2.61], [9.18, 10.56, 2.24], [10.1, 6.62, 6.59], [7.14, 5.56, 7.86], [9.39, 3.48, 8.96], [7.69, 7.59, 4.06], [4.76, 0.3, 3.46], [5.43, 0.25, 9.3], [3.25, 2.58, 9.78], [0.45, 9.77, 7.26], [2.88, 9.53, 5.12], [0.6, 3.96, 10.84], [6.29, 3.49, 9.96], [8.26, 8.49, 7.09], [6.68, 2.35, 7.37], [1.11, 0.95, 0.99], [8.21, 10.07, 9.71], [9.27, 7.74, 1.32], [1.61, 6.2, 8.82], [3.05, 8.73, 8.51], [5.43, 7.33, 5.48], [1.65, 9.32, 2.32], [3.77, 10.43, 0.21], [3.37, 5.15, 0.06], [9.28, 6.84, 9.74], [2.78, 3.81, 4.2]]}}, "density": {"method": "The volume that VASP's r²SCAN+rVV10 gave after the learned potential's quench.", "known_error": "It was 4% from the measured density (root mean square) in 45 oxide glasses and dense films.", "g_per_cm3": 5.65}, "thermal_conductivity": {"method": "Calculated by the harmonic theory of Allen and Feldman, in r²SCAN+rVV10 without spin, by our plane-wave PAW DFT code. That relaxed the cell's atoms again at its volume, to 0.003 eV/Å, and found its force constants by perturbation theory, at 500 eV and Γ. They were interpolated to 4×4×4 wavevectors, with the long-ranged forces of the Born charges. A mode's diffusivity sums its couplings to the others by the heat flux, and we gave that sum's delta function a Gaussian's standard deviation of 0.89 meV, which is four spacings of the lower half of the modes. The modes have Bose–Einstein statistics, and the structure is frozen at every temperature. Anharmonicity, the long free paths of sound waves, any electrons' heat and a film's interfaces are left out.", "known_error": "It usually reads low, and it failed its check on films. For about 55 bulk oxide glasses at room temperature, it gave a median 0.8 of the measured value, and 0.65 to 1.1 for eight in ten. About a quarter of those were measured as diffusivities, which we multiplied by our own heat capacities. For 19 oxide and nitride films the median was 0.8 too, but that range was 0.5 to 1.6, and it predicted the changes between one laboratory's films no better than assuming none. In–Zn and In–Ga–Zn oxides read 0.45 to 0.75, and no oxide of Hf or Zr could be checked. Other temperatures are nearly unchecked, and the cold values can be much lower still, as Si₃N₄'s was at 100 K.", "at_300_k_w_per_m_k": 0.69, "along_x_y_and_z_at_300_k_w_per_m_k": [0.691, 0.666, 0.713], "by_temperature_w_per_m_k": {"100 K": 0.426, "150 K": 0.536, "200 K": 0.609, "250 K": 0.657, "300 K": 0.69, "400 K": 0.729, "500 K": 0.75, "600 K": 0.763}}, "dielectric_response": {"method": "Perturbation theory in r²SCAN+rVV10 by our DFT code, on a shifted 2×2×2 mesh, with the ions' part from the harmonic modes at Γ. One soft mode can dominate that part in a cell.", "known_error": "These weren't themselves checked against measurements. In 356 oxide cells both constants were a median 2% above those of a method in VASP, whose static constant erred by about 25% against measured oxides. That one was 1.6 to 1.8 times too high for five of nine films with much La or Zr, and only 0.4 to 0.6 of the four highest measured constants, those of Nb₂O₅, SrTa₂O₆, LaLuO₃ and a bismuth borate.", "electronic_dielectric_constant": 4.29, "static_dielectric_constant": 12.5, "mean_born_charges_e": {"In": 3.11, "O": -2.05, "Zn": 2.04}}, "notes_on_the_results": {"remarks": ["1 of the 6 melts showed Bragg peaks at first, and ended amorphous only when cooled again, faster."]}, "run_times": ["r²SCAN+rVV10 relaxation, perturbation theory with a field and Allen–Feldman sums in our DFT code (101 atoms): 716 s on 16 vCPUs (AMD EPYC)."]}